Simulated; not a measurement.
{"film": "amorphous In–Zn oxide (In:Zn = 1:5)", "defect": "one added H", "method": "Plane-wave PAW DFT in VASP 6.6.1, with the potentials In_d, Ga_d_GW, Zn, O and H, at 450 eV, in a periodic amorphous cell of about 72 metal atoms, made self-consistent at the one k-point (¼, ¼, ¼). Each run begins with a rough one in PBEsol, which in a charged cell gives a BRMIX warning, as it starts from neutral atoms. Every run is a single point at a structure that r²SCAN relaxed in our DFT code, in a cell that a learned potential had quenched. A defect's structure is a minimum from a search about one site. It needn't be the lowest there, nor its charge the stable one. The cell has one defect for about 100 O, and a uniform background cancels any charge. Its O are matched to the perfect film's by the least movement, which also names any vacant site, and a distance from the defect is from the nearest of that site and its H. r²SCAN and LAK are meta-GGAs, and HSE06 is a screened hybrid. A quadrupole coupling, as NMR sees it, is C_Q = eQV_zz/h, where V_zz is the largest principal value in size of the electric field gradient at the nucleus, with the atoms at rest and no spin. η is that tensor's asymmetry, from 0 to 1, and near 1 the sign of C_Q means little. Q is 2.85783 for ²H, −25.58 for ¹⁷O, 772 for ¹¹⁵In, 107 for ⁷¹Ga and 122 for ⁶⁷Zn, in mb (Pyykkö, Mol. Phys. 116, 1328, 2018), the last good to 8%. The cores are frozen, so their polarisation is left out. The atoms described are any H, any hydroxyl's O, the nearest metal to any H on metal and, where electrons are trapped, the nearby metal or pair of metals whose spheres gain most s electrons in r²SCAN. Beside an H, those must also match the metals that hold the electrons in our DFT code. If that leaves no O or no metal, the most changed one is added, which is that within 4 Å whose 1s level the defect moves most, up or down. In, Ga and Zn count as bonded to O within 2.65, 2.35 and 2.5 Å, and to H within 2.45, 2.2 and 2.25, and H to O within 1.3.", "film's_making": "The film is modelled by 6 cubic, periodic and stoichiometric cells of 150 atoms, with no surface and no hydrogen of their own. A learned potential cooled each from a melt, at 30 K/ps from 1,900 to 700 K, at no pressure. Most compositions were cooled more slowly, but those like this one then tend to crystallise. 2 more of this film's cells were dropped for beginning to crystallise. r²SCAN relaxed the cells to zero pressure, though a cube keeps a shear stress of about 1 GPa, and aged them: it put a vacancy (neutral, and +2) or a proton at each O, or a hydride beside each metal atom, relaxed, undid that and relaxed again, and kept any form that was over 0.04 eV lower with no O–O or metal–metal bond. A wider search can still find lower ones. A sputtered or ALD film isn't made so, and its structure may differ.", "known_errors": "Against PySCF's r²SCAN with all electrons in 11 small molecules, the gradients at In, Ga and Zn were on average 10 to 12% too small with the usual potentials, and 2 to 4% with semicore ones, which free the next s and p shells. With either they were about 4% too small at O, and 3% too large at H. In four cells of amorphous InGaZnO₄, semicore potentials raised In's by 10%, Ga's by 9% and Zn's by 4%. No value here is corrected for that. In five defects' cells with the usual potentials, a cutoff of 600 eV or four k-points moved an element's in r²SCAN by under 1% on average. No larger cell was tried, and no second code has repeated a film.", "lab_check": "Against seven measured couplings of Zn, Ga and O in crystalline oxides and hydroxides, r²SCAN's median miss was 20%, which misses our bar of 15%, LAK's 20% and HSE06's 18%. r²SCAN's were 20 to 26% too small at three Ga, 43% at the one Zn, and up to 17% too large at three O. With semicore potentials, which we tried afterwards, its median miss was 18%. We found none at In or H, or in a film.", "series": "Quadrupole couplings: added H atoms in amorphous In–Zn oxide (In:Zn = 1:5)", "cell": {"name": "cell 3, site 128", "atoms_with_no_defect": "In12 Zn60 O78", "side_Å": 12.24, "film's_density_g/cm³": 5.92}, "charge": "+1", "hydrogen_is": "a hydroxyl", "atoms_within_4_Å_of_the_defect_or_described_below,_by_their_numbers_in_this_cell,_xyz_in_Å": "H 150: 0.00 0.00 0.00; O 100: -0.12 0.84 -0.53; O 76: -0.09 -1.63 0.43; Zn 25: 1.14 0.39 -2.04; Zn 63: -2.19 0.98 -0.22; Zn 38: -1.23 -1.78 -1.26; Zn 41: 1.97 -1.67 0.08; Zn 14: -0.93 -1.16 2.20; O 136: -2.17 0.21 1.53; In 11: 0.33 2.57 0.67; O 124: 0.11 -1.18 -2.58; O 80: 2.79 -0.27 -1.02; O 128: 2.14 1.58 1.34; O 99: 0.45 -0.25 3.40; O 140: -1.77 2.98 0.14; Zn 48: 2.24 0.14 2.68; O 118: 2.50 -1.71 1.95; O 88: -3.36 0.69 -1.71; In 9: 0.10 -3.82 0.39; O 110: 1.89 -3.40 -0.87", "about_this_form": ["The film doesn't go back once this defect is undone, so its changes include a lasting rearrangement."], "nuclei": [{"nucleus": "²H of atom 150", "is": "a hydroxyl's H", "neighbours_(and_how_many_O_each_metal_has)": "nearest O at 0.997 and 1.69 Å; its O has Zn at 2.01 Å (4 O), Zn at 2.10 Å (4 O), In at 2.15 Å (5 O)", "C_Q_MHz": {"r²SCAN": 0.202, "LAK": 0.199, "HSE06": 0.202}, "η": {"r²SCAN": 0.03, "LAK": 0.04, "HSE06": 0.03}}, {"nucleus": "¹⁷O of atom 100", "is": "a hydroxyl's O", "neighbours_(and_how_many_O_each_metal_has)": "Zn at 2.01 Å (4 O), Zn at 2.10 Å (4 O), In at 2.15 Å (5 O); H at 0.997 Å", "from_the_defect_Å": 1.0, "in_the_perfect_film": "Zn at 1.94 Å (4 O), Zn at 2.02 Å (4 O), Zn at 2.10 Å (4 O), In at 2.11 Å (5 O)", "moved_from_there_Å": 0.7, "in_the_perfect_film_in_r²SCAN": {"C_Q_MHz": -2.19, "η": 0.96}, "C_Q_MHz": {"r²SCAN": -4.15, "LAK": -4.51, "HSE06": -4.16}, "η": {"r²SCAN": 0.32, "LAK": 0.25, "HSE06": 0.32}}, {"nucleus": "⁶⁷Zn of atom 14", "is": "the most changed metal within 4 Å", "neighbours": "O at 1.96, 1.96, 2.02 and 2.04 Å; nearest metal Zn at 3.10 Å", "from_the_defect_Å": 2.66, "in_the_perfect_film": "O at 1.96, 1.97, 2.03 and 2.04 Å; nearest metal Zn at 3.09 Å", "moved_from_there_Å": 0.14, "in_the_perfect_film_in_r²SCAN": {"C_Q_MHz": -17.2, "η": 0.59}, "C_Q_MHz": {"r²SCAN": -14.5, "LAK": -14.8, "HSE06": -15.0}, "η": {"r²SCAN": 0.77, "LAK": 0.78, "HSE06": 0.76}}], "other_atoms_within_4_Å": {"columns": "the atom (and its neighbours), its distance from the defect in Å, C_Q in MHz in the perfect film in r²SCAN, the same here in r²SCAN, LAK and HSE06, and η here in r²SCAN", "rows": ["O 76 (InZn3) 1.69 1.66 0.80 0.76 0.77 0.34", "Zn 25 (4 O) 2.37 10.6 -14.4 -14.7 -15.1 0.67", "Zn 63 (4 O) 2.41 -25.7 -25.2 -25.6 -26.6 0.99", "Zn 38 (4 O) 2.50 19.4 -16.5 -16.8 -17.3 0.80", "Zn 41 (4 O) 2.58 16.0 19.1 19.5 19.5 0.18", "O 136 (Zn3, was InZn3) 2.67 2.63 4.41 4.08 4.66 0.66", "In 11 (5 O) 2.67 350 187 186 199 0.05", "O 124 (Zn4) 2.84 2.25 2.28 2.09 2.38 0.78", "O 80 (InZn3) 2.98 -2.67 2.47 2.37 2.54 0.86", "O 128 (In2Zn2) 2.98 2.43 -2.24 -2.10 -2.36 0.70", "O 99 (Zn4) 3.44 -2.16 -2.11 -2.08 -2.12 0.46", "O 140 (InZn3) 3.47 -2.15 -3.06 -2.92 -3.20 0.72", "Zn 48 (4 O) 3.50 6.4 -7.1 -7.3 -7.2 0.71", "O 118 (Zn4) 3.59 1.57 -1.63 -1.57 -1.66 0.90", "O 88 (InZn3) 3.83 2.93 -2.86 -2.72 -2.91 0.94", "In 9 (6 O) 3.84 98 79 78 85 0.68", "O 110 (InZn3) 3.98 -2.82 -2.97 -2.85 -3.10 0.34"]}, "run_times": ["r²SCAN ground state, with core levels and field gradients, in VASP, 2 runs (150 to 151 atoms): 383 to 491 s each on 16 vCPUs (AMD EPYC, Intel Xeon).", "LAK ground state, with core levels and field gradients, in VASP (151 atoms): 372 s on 16 vCPUs (AMD EPYC).", "HSE06 ground state, with core levels and field gradients, in VASP (151 atoms): 2,667 s on 16 vCPUs (AMD EPYC)."]}